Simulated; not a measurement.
{"formula": "Sr2VO4", "space_group": "C2/m", "property": "relaxed structure and formation energy", "method": {"name": "r²SCAN+U (U = 1 eV on V)", "program": "dft", "known_error": "On oxides and halides with a U in our tests, it missed measured formation enthalpies by 0.03 eV per atom and volumes by 1% on average. Its competing phases and elements may have used any of our builds. Put on one zero, their energies agreed within 0.13 meV per atom in nine of ten, but about one magnetic run in fifty ended in another state."}, "notes": ["The hull is built from a list of measured and predicted phases of these elements, in the same method. Most of those were relaxed by a learned potential and then loosely by DFT, which in a few left the potential's cell as it was.", "The energies of the metals with a U, and of O₂, F₂ and Cl₂, each have a shift that is fitted to measured formation enthalpies.", "A label such as Sr1 counts that element's sites, in the structure's order.", "The formation energy is relative to fcc Sr (ferromagnetic in r²SCAN, unlike the real metal; the moments lower that metal by about 8 meV per Sr atom), V's fitted energy and O₂'s fitted energy.", "In our tests on six oxides and oxyhalides of Ti or V with one d electron, the gap in r²SCAN with a U was 0.1 to 0.7 eV too narrow in three, but about 0.8 too wide in the three whose measured gaps are only 0.1 to 0.2 eV.", "r²SCAN+U can choose the wrong magnetic order, or give one to a crystal that really has none.", "A U can give moments to a compound with one d electron that really has none, as it does the metal SrVO₃, and VO₂, whose ions really pair.", "With a U, an order of the d orbitals can distort a crystal far more than it really does."], "caution": "Some of these results are doubtful; see the notes after them.", "values": {"formation_energy_eV_per_atom": -3.013, "energy_above_hull_meV_per_atom": 0, "band_gap_eV": 0.94, "density_g_per_cm3": 5.21, "volume_Å3_per_atom": 13.22, "magnetic_order": "antiferromagnetic", "kind_of_order_is_decided_in_this_method": true, "net_moment_μB_per_formula_unit": 0.0, "dimensions_of_bonding": 3, "is_polar": false, "nearest_neighbours_Å": {"V–O": 1.87, "Sr–O": 2.45}, "neighbours": {"Sr1 and Sr2": "9 O at 2.45 to 2.73 Å", "V1 and V2": "6 O at 1.87 to 2.00 Å [VO₆ octahedron]", "O1 and O2": "1 V at 1.92 to 2.00 Å and 5 Sr at 2.45 to 2.73 Å", "O3 and O4": "2 V at 1.87 to 1.95 Å (180° apart) and 4 Sr at 2.62 to 2.65 Å"}, "shortest_distances_of_other_pairs_Å": {"Sr–V": 3.26, "Sr–Sr": 3.6, "V–V": 3.82}, "lowest_mixture_of_other_formulas": [{"formula": "Sr16V8O31", "space_group": "P-1", "share_of_atoms": 0.786, "formation_energy_eV_per_atom": -2.985, "structure_is_from": "the Materials Project"}, {"formula": "Sr3V2O8", "space_group": "R-3m", "share_of_atoms": 0.186, "formation_energy_eV_per_atom": -3.057, "structure_is_from": "the Materials Project"}, {"formula": "SrO", "space_group": "Fm-3m", "share_of_atoms": 0.029, "formation_energy_eV_per_atom": -3.05, "structure_is_from": "the Materials Project"}], "energy_above_that_mixture_meV_per_atom": -12}, "measured": ["Measured at an unlisted temperature, in space group I4/mmm: a = 3.834 Å and c = 12.587 Å (Cyrot et al., Journal of Solid State Chemistry, 1990; COD 1008477). The relaxed volume is 0.1% larger. The relaxed crystal is less symmetric than the measured one: its cell's shape differs by strains of up to 1.0%, and its atoms are displaced by up to 0.06 Å. The measured crystal has half as many atoms in its primitive cell.", "The measured band gap is about 0.2 eV, at an unstated temperature, taken here to be of the form with space group I4/mmm (quoted by Chen et al., arXiv:1408.0217, 2014).", "The measured bulk modulus is 135 ± 15 GPa, from the volume's dependence on pressure (assessed by Viennois et al., Crystals, 2023).", "The measured highest infrared-active phonon that isn't an LO mode is 605 cm⁻¹, at 280 K, by infrared reflectivity, on a polycrystal (Teyssier et al., arXiv:1110.1542, 2011).", "The measured electronic permittivity is 5.83, at 280 K, by infrared reflectivity, on a polycrystal (Teyssier et al., arXiv:1110.1542, 2011).", "A measured gap includes the effects of vibrations and of spin–orbit coupling, which usually narrow it, and an optical one is lower again by the exciton's binding. Where the gap is indirect, a value that isn't said to be direct or indirect may be the lowest direct gap.", "Measured on Sr2VO4 (I4/mmm): band gap 0.2 eV (film, optical conductivity).", "Measured on Sr2VO4 (I4/mmm): volume 13.22 Å³/atom (diffraction)."], "structure": {"cell": {"a": 5.443, "b": 12.512, "c": 5.437, "beta": 90.81}, "sites": [["Sr", "4g", 0, 0.3562, 0], ["Sr", "4h", 0, 0.1443, 0.5], ["V", "2a", 0, 0, 0], ["V", "2d", 0, 0.5, 0.5], ["O", "4g", 0, 0.1533, 0], ["O", "4h", 0, 0.3404, 0.5], ["O", "4i", 0.2496, 0, 0.7522], ["O", "4i", 0.2553, 0, 0.255]], "relaxed_in": "r²SCAN+U (U = 1 eV on V)", "before_relaxation": {"source": "a measured one from the Crystallography Open Database", "space_group": "I4/mmm", "cell": {"a": 3.834, "c": 12.587}, "sites": [["Sr", "4e", 0, 0, 0.3544], ["V", "2a", 0, 0, 0], ["O", "4c", 0, 0.5, 0], ["O", "4e", 0, 0, 0.1578]]}}, "notes_on_the_results": {"notes": ["A learned potential took the first steps in at least one of the crystal's relaxations, and DFT finished the one that gave this structure. The crystal may be unstable against a distortion of lower symmetry.", "The crystal's structure is within 0.1 Å of space group I4/mmm.", "The starting structure has space group I4/mmm with 7 atoms in the primitive cell.", "Through its 9 O, each Sr shares faces with 5 Sr and 4 V, edges with 4 Sr, and corners with 8 Sr and 1 V. Through its 6 O, each V shares faces with 8 Sr, and corners with 2 Sr and 4 V (V–O–V 180°).", "Only estimates put some other structures of this formula higher, so one may still be lower. They rest partly on stored DFT results in the DFT code's r²SCAN+U, and partly on a structure that a learned potential relaxed, and DFT didn't.", "The pattern of the opposed spins is in doubt.", "Occupations of the d shells' natural orbitals, out of 1 for each spin, with U = 1 eV on V: V1, majority 0.94, 0.36, 0.29, 0.28, 0.23 and minority 0.32, 0.28, 0.19 × 2, 0.15; V2, majority 0.96, 0.35, 0.30, 0.27, 0.23 and minority 0.31, 0.29, 0.21, 0.19, 0.14.", "The electrons with a U may settle in several states, and this is the lowest that a search found in this cell. The orbitals with a U have less symmetry than the starting structure, and the atoms were free to follow.", "Whether the band gap is direct is left open, since the calculated cell, of 28 atoms, is nearly 2 copies of a smaller one, whose bands it folds together.", "The search for the ground state also went on from the structure and moments of another calculation of this crystal, which had ended lower than its usual starts, and whose times aren't counted here. That calculation began from its own structure, in space group Cmce, which may have been a measured one."]}, "run_times": {"relaxation_and_ground_state": ["r²SCAN+U single point, 20 runs: from 5 s (7 atoms, 100 k-points, spin-polarised) to 1.9 min (14 atoms, 256 k-points, spin-polarised) on 4 vCPUs, summing to 7.6 min.", "r²SCAN+U single point, 4 runs (spin-polarised): from 7 s (14 atoms, 144 k-points, light settings) to 35 s (28 atoms, 120 k-points) on 16 vCPUs, summing to 82 s.", "r²SCAN+U single point (14 atoms, 50 k-points, spin-polarised): 3 s on one H100 GPU.", "r²SCAN+U search for the lowest filling of the orbitals, 5 runs (spin-polarised, light settings): from 4 s to 21 min (both of those: 14 atoms, 3×3×3 k-mesh) on 4 vCPUs, summing to 27 min.", "r²SCAN+U search for the lowest filling of the orbitals (28 atoms, 12 k-points, spin-polarised, light settings): 9 s on 16 vCPUs (Intel Xeon).", "r²SCAN+U relaxation, 2 runs (spin-polarised): 24 s (7 atoms, 243 k-points, 7 steps) and 77 s (14 atoms, 120 k-points, 16 steps) on 4 vCPUs (Intel Xeon).", "r²SCAN+U relaxation, 2 runs (14 atoms, spin-polarised): 4 s (120 k-points, 3 steps) and 4 s (200 k-points, 6 steps) on one H100 GPU.", "r²SCAN+U relaxation, 6 runs (spin-polarised): from 17 s (14 atoms, 200 k-points, 2 steps) to 3.3 min (28 atoms, 60 k-points, 8 steps) on 16 vCPUs, summing to 9.2 min.", "r²SCAN+U single point (14 atoms, 48 k-points, spin-polarised): 49 s on 4 vCPUs (Intel Xeon Platinum 8375C).", "r²SCAN+U single point with band energies, 2 runs (28 atoms, 120 k-points, spin-polarised): 48 s (bands at 44 k-points) and 4.3 min (bands at 197 k-points) on 16 vCPUs (Intel Xeon).", "Together these used 6.7 vCPU-hours and 11 s of an H100."]}}